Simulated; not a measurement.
{"reaction": "WO2F2 → WOF2 + O", "what": "Loss of O from difluorodioxotungsten as an atom, in the gas", "about": "Each species is calculated as one uncharged molecule in vacuum, in its lowest form found, whatever its form in a real solid, liquid or vapour. Molecules are chosen to fill series, and some have never been made.", "series": ["Loss of O from WO2Z2 as an atom, in the gas"], "method": {"program": "The DFT code, in Gaussian basis sets, with all electrons and scalar relativity (X2C).", "structures": "Shapes, conformers and spins were searched with the learned potential OrbMol-v2. The lowest few of each spin were then relaxed in PBE0-D3(BJ), which also gave the harmonic vibrations. That used x2c-TZVPPall on C and H, and the energies' basis on other atoms.", "energies": "Single points on those structures, each with a search for lower electronic states, in x2c-TZVPPall (quadruple zeta from K on) with added diffuse functions, and with no counterpoise correction. Open shells are unrestricted, and so is a singlet where that lowers it. Each species has the spin that is lowest in ωB97M-V, which is the main method. ωB97M(2) is a double hybrid. Its second-order term can fail badly for a partly filled d shell, above all in the first row.", "CCSD(T)": "On restricted Hartree–Fock orbitals, in x2c-TZVPPall, plus MP2's change on going to x2c-QZVPPall with added diffuse functions. Hf to Hg instead have cc-pwCVTZ-PP and cc-pwCVQZ-PP, with core potentials. The valence is correlated, with any shells just under it, and the rest is frozen. It isn't extrapolated to a complete basis.", "thermal_terms": "An ideal gas at 1 bar, of rigid rotors with PBE0-D3(BJ)'s unscaled harmonic vibrations. The entropy of modes under about 100 cm⁻¹ is damped by Grimme's formula. Only one conformer counts, so entropies and free energies of floppy molecules are rough. All the methods share these terms, and the spin–orbit shift.", "charges_and_bond_orders": "Intrinsic charges and spin populations come from the DFT code's own form of intrinsic atomic orbitals, and bond orders are Wiberg–Mayer indices in similar orbitals.", "spin_orbit_coupling": "Its shift is that of self-consistent two-component PBE0, in a triple-zeta basis with spin–orbit core potentials on heavy atoms. A light degenerate radical has its first-order lowering instead, and a free F, Cl or Br atom has its hydride's shift plus that lowering (an atom's from the DFT code's built-in PBE atom)."}, "check_against_measurements": "This reaction counts as unchecked, as the check had too few cases like it. On 30 measured transition metals' bond enthalpies (nearly all to F, Cl or methyl, and none of them to Zr or Hf), ωB97M-V is off by a mean of 18 kJ/mol (4.8%), and passes the marks that were set beforehand.", "check_of_the_search": "Of 139 random reactions that were searched again, with 2.5 times the effort and other random starts, 0 of 263 species and 2 of 32 saddles came out over 4 kJ/mol lower. The largest fall in a barrier was 41 kJ/mol (13%). The reaction enthalpies moved by a mean of 0.1 kJ/mol (0.04%). That leaves out 1 whose repeat hadn't ended.", "products_less_reactants": {"enthalpy_at_298_K_kJ_per_mol": {"ωB97M-V": 661.2, "PBE0-D3(BJ)": 677.9, "r²SCAN-D4": 710.1, "ωB97M(2)": 686.1, "CCSD(T)": 678.9}, "agreement": "The 5 values agree on its sign. They span 49 kJ/mol, or 7% of ωB97M-V's.", "its_parts_kJ_per_mol": {"ωB97M-V electronic energy": 674.1, "spin–orbit shift": -7.2, "PBE0-D3(BJ) zero-point energy": -10.9, "heating to 298 K": 5.1}, "PBE0-D3(BJ)_entropy_at_298_K_J_per_mol_K": 150, "ωB97M-V_Gibbs_energy_at_1_bar_kJ_per_mol": {"298 K": 617, "500 K": 586, "700 K": 556}, "D3(BJ)_dispersion's_part_of_PBE0's_value_kJ_per_mol": 2.8}, "the_broken_bond_in_PBE0-D3(BJ)": {"ligand": "O", "distances_Å": {"W–O": 1.687}, "bond_order": 1.84, "relaxed_force_constant_N_per_m": 952, "ligand's_intrinsic_charge_e": -0.57, "ligand's_Bader_charge_e": -0.88, "electronic_energy_to_part_the_unrelaxed_fragments_kJ_per_mol": 753, "their_relaxation_afterwards_kJ_per_mol": {"the rest": -63, "the ligand": 0}}, "ceilings_on_the_rate": {"method": "A rough ceiling, as no path was searched: the equilibrium constant, times the rate at which the two products would rejoin if every collision of hard spheres 5 Å across did so, and at most kT/h. A barrier to rejoining, a change of spin or the need to line up makes the real rate lower, perhaps by powers of ten. It's the forward rate alone, in the high-pressure limit, so a small molecule at a reactor's pressure can be far slower, and a surface far faster. The rates aren't checked against measurements, and an error of 10 kJ/mol changes one 8-fold at 300 °C. The methods share their entropies, whose error can be tenfold too, and isn't in the spread.", "200 °C": {"log10_of_the_rate_per_s": {"ωB97M-V": -55.2, "PBE0-D3(BJ)": -57.0, "r²SCAN-D4": -60.6, "ωB97M(2)": -57.9, "CCSD(T)": -57.1}, "spread_across_methods_in_powers_of_ten": 5.4, "in_ωB97M-V": {"set_by": "the products' parting", "ΔH_kJ_per_mol": 662, "log10_of_the_prefactor_of_exp(−ΔH/RT)_per_s": 17.9}}, "300 °C": {"log10_of_the_rate_per_s": {"ωB97M-V": -42.5, "PBE0-D3(BJ)": -44.0, "r²SCAN-D4": -46.9, "ωB97M(2)": -44.7, "CCSD(T)": -44.1}, "spread_across_methods_in_powers_of_ten": 4.5, "in_ωB97M-V": {"set_by": "the products' parting", "ΔH_kJ_per_mol": 662, "log10_of_the_prefactor_of_exp(−ΔH/RT)_per_s": 17.9}}, "400 °C": {"log10_of_the_rate_per_s": {"ωB97M-V": -33.5, "PBE0-D3(BJ)": -34.8, "r²SCAN-D4": -37.3, "ωB97M(2)": -35.5, "CCSD(T)": -34.9}, "spread_across_methods_in_powers_of_ten": 3.8, "in_ωB97M-V": {"set_by": "the products' parting", "ΔH_kJ_per_mol": 662, "log10_of_the_prefactor_of_exp(−ΔH/RT)_per_s": 17.8}}}, "species": [{"species": "WO2F2", "name": "difluorodioxotungsten", "formula": "F2O2W", "spin": "singlet", "starts_relaxed": {"by the learned potential": 16, "by DFT, until clearly higher": 3}, "in_PBE0-D3(BJ)": {"bonds_to_the_centre": [{"ligand": "O", "count": 2, "distances_Å": {"W–O": 1.687}, "bond_order": 1.84, "relaxed_force_constant_N_per_m": 952, "ligand's_intrinsic_charge_e": -0.57}, {"ligand": "F", "count": 2, "distances_Å": {"W–F": 1.842}, "bond_order": 0.74, "relaxed_force_constant_N_per_m": 507, "ligand's_intrinsic_charge_e": -0.47}], "angles_degrees": {"F–W–F": [113], "F–W–O": [109], "O–W–O": [107]}, "centre's_charge_e": {"intrinsic": 2.09, "Bader": 3.02}, "dipole_moment_D": 1.71, "highest_filled_level_eV": -9.81, "orbital_gap_eV": 7.22, "zero_point_energy_kJ_per_mol": 29.1, "entropy_at_298_K_J_per_mol_K": 321, "strongest_harmonic_infrared_bands_[cm⁻¹,km/mol]": [[233, 10], [268, 20], [718, 224], [1035, 211], [1083, 61]], "atoms_Å": "W 0.000 0.000 0.000; O 0.428 -1.630 -0.074; O 0.058 0.594 -1.578; F 1.231 0.903 1.031; F -1.722 0.146 0.640"}}, {"species": "WOF2", "name": "difluorooxotungsten", "formula": "F2OW", "spin": "singlet", "⟨S²⟩_in_ωB97M-V": 0.052, "spins_tried": ["singlet", "triplet"], "electronic_energies_of_other_low_spins_over_this_one_kJ_per_mol": {"triplet": {"ωB97M-V": 24.2, "PBE0-D3(BJ)": 10.1, "r²SCAN-D4": 18.2, "ωB97M(2)": 30.6}}, "starts_relaxed": {"by the learned potential": 34, "by DFT, until clearly higher": 10}, "in_PBE0-D3(BJ)": {"bonds_to_the_centre": [{"ligand": "O", "count": 1, "distances_Å": {"W–O": 1.666}, "bond_order": 2.08, "relaxed_force_constant_N_per_m": 1013, "ligand's_intrinsic_charge_e": -0.51}, {"ligand": "F", "count": 2, "distances_Å": {"W–F": 1.832}, "bond_order": 0.82, "relaxed_force_constant_N_per_m": 484, "ligand's_intrinsic_charge_e": -0.46}], "angles_degrees": {"F–W–F": [131], "F–W–O": [115]}, "centre's_charge_e": {"intrinsic": 1.43, "Bader": 2.17}, "centre's_intrinsic_spin_population": 0.0, "dipole_moment_D": 1.37, "highest_filled_level_eV": -7.03, "orbital_gap_eV": 3.88, "zero_point_energy_kJ_per_mol": 18.3, "entropy_at_298_K_J_per_mol_K": 310, "strongest_harmonic_infrared_bands_[cm⁻¹,km/mol]": [[166, 4], [259, 5], [671, 44], [725, 155], [1097, 123]], "atoms_Å": "W 0.000 0.000 0.000; O 0.786 -0.975 -1.098; F 0.119 1.795 -0.348; F -0.841 -0.899 1.357"}}, {"species": "O", "name": "oxygen atom", "formula": "O", "smiles": "[O]", "spin": "triplet", "⟨S²⟩_in_ωB97M-V": 2.004}], "run_times": ["search over shapes, conformers and spins, with the learned potential OrbMol-v2, 2 runs (4 to 5 atoms): 17 to 19 s each on 4 vCPUs (AMD EPYC).", "PBE0-D3(BJ) relaxations and vibrations, in the DFT code, 3 runs (1 to 5 atoms): 5 to 941 s each on 4 vCPUs (AMD EPYC, Intel Xeon).", "single points in four functionals, with PBE0's charges and bond orders, in the DFT code, 4 runs (1 to 5 atoms): 4 to 101 s each on 4 vCPUs (AMD EPYC).", "PBE0 single points without and with spin–orbit coupling, in the DFT code, 3 runs (1 to 5 atoms): 5 to 23 s each on 4 vCPUs (AMD EPYC).", "CCSD(T) in a triple-zeta basis, and MP2 in a quadruple-zeta one, in the DFT code, 2 runs (4 to 5 atoms): 20 to 28 s each on 8 vCPUs (AMD EPYC).", "CCSD(T) in a triple-zeta basis, and MP2 in a quadruple-zeta one, in the DFT code (1 atoms): 4 s on 4 vCPUs (AMD EPYC).", "PBE0-D3(BJ) single points of the two unrelaxed fragments, in the DFT code (4 atoms): 27 s on 4 vCPUs (AMD EPYC)."]}